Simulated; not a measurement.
{"film": "amorphous In–Sn–Zn oxide (In:Sn:Zn = 3:1:2)", "defect": "an oxygen vacancy", "series": "Oxygen vacancies in amorphous In–Sn–Zn oxide (In:Sn:Zn = 3:1:2), from site to site", "method": "Plane-wave PAW DFT in our DFT code, at the one k-point (¼, ¼, ¼) and at the film's own fixed lattice. r²SCAN found the structures, with the middle of a smooth cutoff at 330 eV in the searches and then at 540 eV. HSE06, DD-PBE0 and HISS are single points at those structures, at 510 eV. DD-PBE0 has 1/ε∞ = 0.251 of exact exchange, by the film's calculated ε∞, and HISS is a double range-separated hybrid. An even number of electrons was relaxed without spin, and then tested for a lower magnetic state in r²SCAN, but in the hybrids only at saddles with a narrow gap. \"HSE06, relaxed\" is no single point, but has each structure converged again in HSE06. At each charge DFT relaxed starting structures about the site, and for a full shell that stayed there a learned potential proposed more. The lowest form at the site was taken, which needn't be the lowest in the cell. Where hops were searched, it then settled, step by step, into any lower minimum that it reaches with its electrons kept, either over less than 0.2 eV or, if that minimum is no hop away, by a way no higher than its lowest hop. Values are for the settled form unless they say otherwise. A vacancy lies at that O site of the perfect film which is left over when all O are matched to those by the least movement, so it can move while trapped electrons stay on some of the same metals. An ionised one often settles at another site, and its main level then includes that move. Annealing, which wasn't done, would let an ionised one find lower sites and the glass close up further about it, and so raise its levels. Where no other start held two electrons, some moved metals or an O by 1 to 3 Å to make room for them, and how fast such a form arises is unknown. A formation energy has the Fermi level at the conduction edge, counts O from ½O₂ and H from ½H₂ at rest, and has Kumagai and Oba's correction for a charge's images. A level (q/q′) is the Fermi level at which those charges tie. Levels are counted from the same method's conduction edge in the perfect cell, with its atoms at rest, so a negative one is in the gap and a positive one in the band. That edge is at Γ, from a 2×2×2 mesh. Electrons that spread over more than a quarter of the atoms are the band's, and give no value. Atoms' shares and charges, lengths and harmonic wavenumbers are r²SCAN's. A free energy adds the ideal gas and three modes for each atom that comes or goes, and no other change in the film's vibrations or edges. To see whether the glass itself had relaxed, each full shell's form was undone, with any missing O put back in the best of up to 25 holes. A form one hop away wasn't, and may include such a gain. It's the end of one of the lowest few hops, and others may end lower. A metal counts as bonded to O and to H within 2.65 and 2.45 Å for In, 2.6 and 2.35 Å for Sn and 2.5 and 2.25 Å for Zn. A bond to O is broken or made if it passes that by 0.15 Å on both sides. Coordinates are in Å from the O, the vacant site, the H or the middle of two H.", "film's_making": "The film is modelled by 6 cubic and periodic cells of 145 atoms, with no surface and no hydrogen of their own. They're fully oxidised (In at +3, Sn at +4, Zn at +2), so no cation dopes them, and they have no carriers. A learned potential cooled each from a melt, at 30 K/ps from 1,900 to 700 K, at no pressure. Its cations began mixed at random, and cells so small can't show whether they would separate. r²SCAN relaxed the cells to zero pressure, though a cube keeps a shear stress, mostly of 1 to 2 GPa, and aged them: it put a vacancy (neutral, and +2) or a proton at each O, or a hydride beside each metal atom, relaxed, undid that and relaxed again, and kept forms that were over 0.04 eV lower with no O–O or metal–metal bond. A wider search can still find lower ones. A sputtered or ALD film isn't made so, and its structure may differ.", "known_errors": "A random sample of defects was repeated, across some tens of amorphous oxides of In or Sn with various other cations. At the same structures, 34 r²SCAN levels differed in VASP by 0.03 eV, and 70 formation energies by 0.05 (root mean squares; 2 and 4% of the gap). From each method's conduction edge, 136 levels lay on average 0.53 eV higher in r²SCAN than in the RPA with G₀W₀'s edge, and 0.38 higher in HSE06 (20 and 14% of G₀W₀'s gap). DD-PBE0's and HISS's differed from the RPA's by 2 and 4% of it (root mean squares), though their gaps are 19 and 23% wider. None of those was a one-electron level, or that of a hydroxyl's own search. The following tests are of the same methods in amorphous In–Ga–Zn oxides, and not in this film. At 34 sites r²SCAN's search was repeated with twice the effort and another seed. Of their 60 forms, 49 kept their energy within 0.05 eV. Seven came out lower, by up to 0.4 eV (about 30% of r²SCAN's gap), and four higher, by up to 0.75. Forms in five compositions were relaxed again in cells eight times as large, in r²SCAN at the lower cutoff and with no new search. Some bare vacancies then gave their electrons to the band, and fell by 0.4 to 1.5 eV (30% of r²SCAN's gap or more), so the small cell can hold forms that a film wouldn't. They were all three neutral ones whose filled level lay within 0.3 eV of the conduction edge, three of 13 from there to 0.7, and seven of nine at +1 within 0.6, but none of 13 deeper forms. With electrons kept at the defect, 39 levels moved by 0.05 eV (root mean square; 4% of that gap), and 81 formation energies by 0.06, but 20 others, in which more than five atoms move over 0.5 Å, by 0.18 (15%). Where the ionised vacancy barely stays at its site, how far it settles depends on the search. ", "lab_check": "Nothing that this method gives for defects in this film has been checked against measurements. Against six measured amorphous oxides with Sn or Mg, HSE06's gaps were on average 31% too narrow, and HISS's and DD-PBE0's 12 and 15% off (root mean squares). What follows is of the same method in oxides of In, Ga and Zn alone. We found no measured thermodynamic level or formation energy of this defect in an amorphous film, so those and their trends with composition are unchecked. In crystalline ZnO, each method makes the vacancy deep, with no stable +1 charge, as is observed. Its filled level's depth there was 32% (1.0 eV) less than its absorption peak's energy in HSE06, which misses our bar of 0.8 eV, and 9 to 11% less in DD-PBE0 and HISS. With no bar set, 53 neutral vacancies' filled levels in amorphous InGaZnO₄ were compared with the mean optical depths of states in two sorts of transistor, which were put down to vacancies only by comparison with DFT. On average HSE06's were 17 and 31% too shallow, DD-PBE0's 36 and 13% too deep, and HISS's within 15%. HSE06's gap of amorphous InGaZnO₄ is 21% under measured ones, and DD-PBE0's and HISS's are 8 to 9% over.", "cell": {"atoms": "In30 Sn10 Zn20 O85", "side_Å": 12.31, "film's_density_g/cm³": 6.55}, "site": "cell 6, site 86 (In3Sn), an O that was chosen at random, apart from its cell's others", "that_O_in_the_perfect_film": {"its_metals_(and_how_many_O_each_has)": "In at 2.08 Å (5 O), Sn at 2.12 Å (6 O), In at 2.24 Å (5 O), In at 2.60 Å (6 O)", "Bader_charge_e": -1.29, "electron's_potential_energy_over_the_mean_at_O_eV": -0.31, "atoms_within_3.5_Å_xyz": "O 0.00 0.00 0.00; In -1.47 0.06 1.46; Sn 1.95 0.13 0.82; In -1.04 -1.41 -1.40; In 1.13 1.61 -1.70; O 2.52 0.05 -1.22; O 1.75 2.19 0.32; O -2.65 -1.09 0.02; O 0.86 -2.38 -1.35; O 1.70 -1.75 1.60; O -0.71 2.42 -1.67; O 1.46 0.71 2.71; O -1.02 2.25 2.04; Zn 0.64 -3.10 0.75; O -1.25 -0.29 -3.13"}, "cell's_gap_eV": {"r²SCAN": 0.92, "HSE06": 1.98, "DD-PBE0": 2.68, "HISS": 2.88, "HSE06, relaxed": 2.06}, "calculated_static_permittivity_in_the_correction": 14.7, "charges": [{"charge": "+2", "starting_structures": "24, of which 15 went to another place or bonding", "has_settled_at_another_O_site": {"its_metals_(and_how_many_O_each_has)": "In at 2.01 Å (6 O), In at 2.08 Å (5 O), In at 2.14 Å (5 O)", "Bader_charge_e": -1.25, "electron's_potential_energy_over_the_mean_at_O_eV": 0.1}, "from_the_chosen_site_Å": 3.03, "film's_change": {"furthest_move": "O by 3.01 Å", "move_over_0.5_Å": "6 O and 1 In", "bonds_broken": "5 In–O and 2 Zn–O", "bonds_made": "5 In–O, 1 Sn–O and 1 Zn–O"}, "atoms_within_3.5_Å_xyz": "O 0.08 -0.13 -1.82; In 1.67 -0.71 -0.40; O -1.96 -0.39 0.81; In -0.56 0.69 1.99; O 1.65 0.00 1.62; In -1.84 -0.88 -1.16; O -1.34 2.22 -0.79; Zn -0.34 1.69 -2.42; O 0.39 -2.44 1.66; O -0.65 -2.72 -1.53; O -0.06 2.69 1.81; O 3.06 0.88 -0.74", "formation_energy_eV": {"r²SCAN": 2.16, "HSE06": 2.39, "DD-PBE0": 3.02, "HISS": 3.56, "HSE06, relaxed": 2.47}, "of_which_the_images'_correction_in_r²SCAN_eV": 0.31, "formation_energy_at_the_chosen_site,_before_it_settles_eV": {"r²SCAN": 3.11, "HSE06": 3.29, "DD-PBE0": 3.92, "HISS": 4.35}}, {"charge": "+1", "starting_structures": "3, of which 2 gave electrons to the conduction band", "trapped_electrons": {"of_the_highest_filled_level": "In with 4 O has 29% (and gains 0.47 e), Sn with 5 O has 5% (and gains 0.12 e)", "closest_of_those_metals": "In–Sn at 3.47 Å, against 3.48 in the perfect film"}, "film's_change": {"furthest_move": "Zn by 0.79 Å", "move_over_0.5_Å": "2 Zn and 5 O", "bonds_broken": "1 In–O and 3 Zn–O", "bonds_made": "2 Zn–O"}, "trapped_electrons'_Kohn–Sham_level_eV": {"r²SCAN": -0.38, "HSE06": -0.86, "DD-PBE0": -1.52, "HISS": -1.42}, "formation_energy_eV": {"r²SCAN": 3.74, "HSE06": 3.74, "DD-PBE0": 4.07, "HISS": 4.48}, "of_which_the_images'_correction_in_r²SCAN_eV": 0.07}, {"charge": "0", "starting_structures": "34, of which 7 gave electrons to the conduction band", "trapped_electrons": {"of_the_highest_filled_level": "In with 4 O has 19% (and gains 0.57 e), Sn with 5 O has 9% (and gains 0.34 e)", "closest_of_those_metals": "In–Sn at 3.17 Å, against 3.48 in the perfect film"}, "film's_change": {"furthest_move": "O by 1.12 Å", "move_over_0.5_Å": "2 O", "bonds_broken": "1 Zn–O"}, "atoms_within_3.5_Å_xyz": "In -1.24 0.11 1.31; O -0.81 1.54 -1.01; Sn 1.89 0.20 0.85; In -1.22 -1.51 -1.61; O 2.31 0.05 -1.19; In 1.05 1.71 -1.86; O 0.73 -2.31 -1.36; O 1.67 2.24 0.28; O -2.60 -1.11 -0.07; O 1.69 -1.73 1.59; Zn 0.57 -3.05 0.74; O 1.54 0.77 2.79; O -1.00 2.33 2.14", "trapped_electrons'_Kohn–Sham_level_eV": {"r²SCAN": -0.01, "HSE06": -0.39, "DD-PBE0": -1.02, "HISS": -0.72, "HSE06, relaxed": -0.74}, "formation_energy_eV": {"r²SCAN": 3.48, "HSE06": 3.38, "DD-PBE0": 3.42, "HISS": 4.07, "HSE06, relaxed": 3.31}}], "level_(+2/0)_from_the_conduction_edge_eV": {"r²SCAN": 0.66, "HSE06": 0.49, "DD-PBE0": 0.2, "HISS": 0.25, "HSE06, relaxed": 0.42}, "stable_charge_at_the_conduction_edge,_before_any_hop": {"r²SCAN": "+2", "HSE06": "+2", "DD-PBE0": "+2", "HISS": "+2", "HSE06, relaxed": "+2"}, "those_methods_agree_on_it": true, "levels_with_every_charge_at_the_chosen_site_eV": {"(+2/0)": {"r²SCAN": 0.19, "HSE06": 0.04, "DD-PBE0": -0.25, "HISS": -0.14}, "(+2/+1)": {"r²SCAN": 0.63, "HSE06": 0.45, "DD-PBE0": 0.14, "HISS": 0.13}, "(+1/0)": {"r²SCAN": -0.26, "HSE06": -0.36, "DD-PBE0": -0.65, "HISS": -0.41}}, "correlation_energy_U_there,_the_second_electron's_level_less_the_first's_eV": {"r²SCAN": -0.89, "HSE06": -0.81, "DD-PBE0": -0.79, "HISS": -0.54}, "repeats": [{"method": "r²SCAN in VASP 6.6.1, with its usual PAW potentials (In_d, Sn_d, Zn, O and H), at 600 eV and at the same k-point and structures. Where a filled level lies within 0.5 eV of the conduction edge, the lower of a singlet and a triplet is taken. A charged cell's PBEsol start warns of BRMIX, as it begins from neutral atoms. The gases, the alignment, the gap and the edge are VASP's own, the last two from a run at Γ alone.", "cell's_gap_eV": 0.88, "formation_energy_by_charge_eV": {"+2": 2.21, "0": 3.48}, "level_(+2/0)_from_the_conduction_edge_eV": 0.64}], "notes": ["At charge +1, in r²SCAN, the highest filled level lies over the conduction edge or within 0.6 eV of it, so in a larger cell the band may take its electrons.", "At charge +1, relaxing in HSE06 led to another structure, with a move of 0.9 Å, so that has no value.", "At charge 0, in r²SCAN, the highest filled level lies over the conduction edge or within 0.3 eV of it, so in a larger cell the band may take its electrons.", "At charge 0, r²SCAN's search found a way under 0.2 eV high on which it gives electrons to the conduction band.", "At charge +2, a plain relaxation, as the O left it, took the vacancy to another site, and lower than its form at the chosen site settled, so it settled from there instead."], "note_on_the_runs": "A run of rough relaxations has up to four, with the time of all and the steps of the longest.", "run_times": ["rough r²SCAN relaxations of a search, in our DFT code, 41 runs (144 to 145 atoms): 54 to 1,878 s each on 4 vCPUs (AMD EPYC, Intel Xeon).", "relaxations with a learned potential, and not DFT, 2 runs (144 atoms): 5 to 13 s each on one shared H100.", "r²SCAN relaxation and single point, in our DFT code, 5 runs (144 to 145 atoms): 118 to 1,153 s each on 8 vCPUs (AMD EPYC, Intel Xeon).", "single points in HSE06, DD-PBE0, HISS, with the search for lower states, in our DFT code, 5 runs (144 to 145 atoms): 44 to 174 s each on one H100.", "HSE06 relaxation and single point, in our DFT code, 5 runs (144 to 145 atoms): 24 to 54 s each on one H100.", "the molecule O₂ in each method, in our DFT code (2 atoms): 559 s on 8 vCPUs (Intel Xeon).", "r²SCAN force constants by finite differences, in our DFT code (145 atoms): 143 s on 8 vCPUs (AMD EPYC).", "single points in r²SCAN, HSE06, DD-PBE0, HISS, with the search for lower states, in our DFT code (145 atoms): 105 s on one H100.", "single points in HSE06, with the search for lower states, in our DFT code (145 atoms): 34 s on one H100."]}